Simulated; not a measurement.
{"formula": "Rb3ClF2", "space_group": "Immm", "property": "effective masses", "method": {"name": "r²SCAN+rVV10 without spin–orbit coupling or phonons, as the bare bands' conductivity masses, averaged over each edge's carriers at 300 K", "program": "The DFT code and BoltzTraP2 26.3.1", "known_error": "In our tests against HSE06 with spin–orbit coupling, r²SCAN's mean masses were 8% off for the electrons of 12 semiconductors and 13% off for the holes of nine, which were mostly too light."}, "notes": ["A carrier's mass is the harmonic mean over directions.", "The distance to the next band is the least at one k-point, among the states within 0.1 eV of the edge.", "Values are capped at 50 mₑ. A heavier mass is only rough, and the interpolation's noise can make it far too light.", "The remaining notes are on the crystal's structure and ground state.", "The gap of a halide in r²SCAN+rVV10 is typically 25 to 35% too narrow, by our tests."], "structure": {"cell": {"a": 4.188, "b": 5.468, "c": 14.194}, "sites": [["Rb", "2a", 0, 0, 0], ["Rb", "4j", 0.5, 0, 0.3099], ["Cl", "2c", 0.5, 0.5, 0], ["F", "4i", 0, 0, 0.1883]], "relaxed_in": "r²SCAN+rVV10", "starting_structure": "a calculated one from the Alexandria database"}, "values": {"electron_mass_mₑ": 0.49, "electron_masses_by_direction_mₑ": {"along a": 0.46, "along b": 0.47, "along c": 0.56}, "electron_density_of_states_mass_mₑ": 0.49, "effective_density_of_conduction_states_at_300_K_per_cm3": 8.6e+18, "conduction_bottom_at": "Γ", "distance_to_the_next_conduction_band_eV": 1.81, "hole_mass_mₑ": 3.0, "hole_masses_by_direction_mₑ": {"along a": 1.1, "along b": 11, "along c": "over 50"}, "hole_density_of_states_mass_mₑ": 5.8, "effective_density_of_valence_states_at_300_K_per_cm3": 3.5e+20, "valence_top_at": "Γ", "distance_to_the_next_valence_band_eV": 0.15}, "ground_state": {"method": "r²SCAN+rVV10", "program": "dft", "energy_above_hull_meV_per_atom": 37, "magnetic_order": "none"}, "notes_on_the_results": {"notes": ["Holes, whose edge lies at Γ: 1.10 mₑ along a, 10.7 along b and 430 along c, with a harmonic mean of 2.99. Their density-of-states mass, with all bands and valleys, is 5.83 mₑ. At the edge's own wavevector, the next band lies 0.25 eV lower. Among the states within 0.1 eV of the edge, that vertical distance falls to about 0.15 eV."]}, "run_times": {"this_property": ["r²SCAN+rVV10 single point with band energies, 2 runs (6 atoms, 72 k-points): 6 s (bands at 65 k-points) and 7 s (bands at 4 k-points) on 4 vCPUs.", "r²SCAN+rVV10 single point with band energies, 4 runs (6 atoms, 72 k-points): from 6 s (bands at 241 k-points) to 10 s (bands at 320 k-points) on 16 vCPUs (Intel Xeon), summing to 31 s.", "BoltzTraP2, band interpolation and Boltzmann transport (6 atoms, 7 bands, 456 irreducible k-points): 23 s on 4 vCPUs (AMD EPYC).", "Together these used 11 vCPU-minutes."]}}